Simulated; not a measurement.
{"formula": "Li3PrSb2", "space_group": "P-3m1", "property": "phonon-limited electrical resistivity", "method": {"name": "An attempt at harmonic phonons and their coupling to the electrons by linear response in r²SCAN, without spin–orbit coupling, and then at the Boltzmann equation, whose result our own script scales to the converged plasma energy", "program": "our DFT code"}, "notes": ["Our DFT code relaxed the crystal again in r²SCAN, where its volume is the same. Linear response gave its harmonic phonons and their coupling to the electrons, on a mesh that stands for a supercell 14 Å wide. The electrons' smearing of 0.4 eV, with which the phonons were calculated, can hide a weak charge-density wave. For the sums over the Fermi surface, the phonons and their coupling were interpolated onto a much denser mesh.", "The 4f moments of Pr, which would scatter the carriers too, are left out.", "The remaining notes are on the crystal's structure and ground state.", "Pr is calculated as trivalent, with its 4f electrons held in the core, so their moment and levels are left out. Its PAW file is pslibrary's, regenerated with an added f projector that was set by agreement with VASP.", "The ground state's values with spin–orbit coupling are our DFT code's without it, plus the changes that VASP finds in r²SCAN, since our DFT code can't add it with our PAW files that hold 4f electrons in the core."], "caution": "Some of these results are doubtful; see the notes after them.", "values": {"resistivity_300K_microohm_cm": null}, "structure": {"cell": {"a": 4.608, "c": 7.397}, "sites": [["Li", "1a", 0, 0, 0], ["Li", "2d", "1/3", "2/3", 0.1442], ["Pr", "1b", 0, 0, 0.5], ["Sb", "2d", "1/3", "2/3", 0.7574]], "relaxed_in": "r²SCAN", "starting_structure": "a calculated one from the Materials Project"}, "ground_state": {"method": "r²SCAN", "program": "our DFT code", "energy_above_hull_meV_per_atom": 0, "magnetic_order_without_4f_moments": "none"}, "notes_on_the_results": {"notes": ["No value is given. It is a semimetal or a poor metal, with a plasma energy of 0.2 eV in r²SCAN, whose few carriers depend too much on the functional and the mesh.", "Its Fermi surface has features that are too fine for the mesh. The run's numbers follow all the same. They may be far off.", "By the Boltzmann equation, phonons give a perfect crystal 195 μΩ cm at 300 K, as the inverse of its mean conductivity. It is 276 in the plane of a and b, and 123 along c.", "Carriers, in r²SCAN: a plasma energy of 0.21 eV, 0.01 states per eV per atom at the Fermi level, and a root mean square speed of 0.19 × 10⁶ m/s. The plasma energy is a root mean square over directions. It is 0.170 in the plane of a and b, and 0.262 along c.", "Scattering: λ = 0.03, and λ_tr = 0.03 with each collision counted by how much it turns the current. Half of λ_tr comes from phonons under 14.5 meV. The lifetime, by Drude's formula, is 595 fs.", "In μΩ cm, the resistivity is 1207 λ_tr over the square of the plasma energy in eV, times 0.96 for how fully 300 K excites the phonons, and times 0.25 for the rest: the current favours the states that scatter least, and the bands change within kT of the Fermi level. With only the temperature and the phonons' excitation changed, as in Ziman's formula, it rises by 0.360% per K at 300 K, and falls to 33.5 μΩ cm at 77 K, where that formula errs high. Half of the resistivity at 77 K comes from phonons under 13.3 meV.", "The mean free path, weighted by the current, is 36.2 nm. A square wire 8 nm wide along c, the best of three directions at right angles, would have 455 μΩ cm, if its walls scatter every electron diffusely. Wires in other directions may differ: in our two tests on cubic metals, they gave up to 7% more in NiAl, and about twice as much in ReO₃.", "By Drude's formula, the resistivity is scaled from the plasma energy on the Fermi surface's mesh to the converged one. The mean free path isn't scaled, and its change with the mesh isn't given. With an eighth of the points on the mesh for the Fermi surface, the resistivity comes out within 1%, and changes by up to 11% along single directions, and the wire's differs by 9%. The density of states on the mesh for the Fermi surface is 16% above the converged one, so λ is probably about as much too high. The figure that is given for the states at the Fermi level is the converged one, and not the mesh's. The phonons' own mesh wasn't refined. At q = (0.5, 0, 0) and q = (0.5, 0, 0.5) in the reciprocal axes of the cell that is given, where a distortion would double the primitive cell, the phonons are merely interpolated, so an instability there could be missed.", "The remaining notes are on the crystal's structure and ground state.", "The ground state's bands, in r²SCAN, touch or overlap only slightly, and that functional can close a real gap."], "on_the_method": {"known_error": "In our tests it gave 0.35 to 1.6 times the measured resistivities of 37 compounds, and typically 0.85 times, but no crystal in those tests has 4f moments. Those runs had passed the checks that this one failed."}}, "run_times": {"this_property": ["Our DFT code, r²SCAN single point, 2 runs (6 atoms): 5 s (75 k-points) and 7 s (847 k-points) on 4 vCPUs (Intel Xeon).", "Our DFT code, r²SCAN relaxation (6 atoms, 320 k-points, 2 steps): 8 s on 4 vCPUs (Intel Xeon).", "Our DFT code, r²SCAN DFPT electron–phonon coupling with its ground state, Boltzmann resistivity and Eliashberg equations (6 atoms, 144 k-points, 18-point q-mesh, 3,888-point fine k- and q-mesh): 44 min on 32 vCPUs (Intel Xeon).", "Together these used 24 vCPU-hours."]}}